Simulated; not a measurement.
{"formula": "Ti4MoN4", "space_group": "I4/m", "property": "optical response and colour of a metal", "method": {"name": "r²SCAN", "program": "dft", "known_error": "In our tests on 21 metals, its reflectance near 633 nm missed the measured one by 4 percentage points in the median, but by 19 to 28 in copper, TiN and AuAl₂, and in an earlier test by 38 in VN."}, "notes": ["The spectrum is that of independent particles, without local fields or spin–orbit coupling. The free electrons' damping isn't calculated, but taken as 0.1 eV. The transitions between bands are smeared by 0.1 eV, and their lifetimes, which would smooth peaks and dips, are left out.", "A reflectance is a flat surface's at normal incidence, and the colour is that of its mirror reflection in daylight. They and ε are means over polarisations. The film is free-standing and has that mean ε, and the sunlight is AM1.5G. The sphere is far smaller than the wavelength, and a value for a range is a mean over photon energy.", "The lowest plasmon is taken as the first energy at which ε₁ rises through zero with an ε₂ under 2, or under 5 if that zero is sharp. The strongest peak of energy loss can lie far higher. Over 8 eV ε₁ often grazes zero, so the plasmon can be many eV wide, and another zero could have counted. Its energy hasn't been tested against measurement."], "values": {"unscreened_plasma_energy_of_free_electrons_eV": 3.66, "least_unscreened_plasma_energy_over_polarisations_eV": 2.46, "polarisation_of_plasmon_and_onset": "across c", "lowest_plasmon_eV": 13.42, "interband_onset_eV": null, "reflectance_percent": {"450 nm": 59, "550 nm": 62, "633 nm": 62, "650 nm": 61}, "permittivity_at_633_nm": {"ε1": -0.18, "ε2": 27}, "interband_ε2": {"0.5 eV": 73, "0.75 eV": 60, "1 eV": 40, "1.25 eV": 34, "1.5 eV": 27, "2 eV": 27, "3 eV": 13, "5 eV": 6.4}, "plasmonic_quality_−ε1/ε2_at_633_nm": 0.01, "colour_CIELAB": {"L*": 83, "a*": 0, "b*": 3, "C*": 3}, "sunlight_absorbed_by_an_opaque_piece_percent": 38, "daylight_through_a_10_nm_film_percent": 19, "width_of_hyperbolic_range_eV": 0.0, "absorption_of_a_small_sphere_in_water_um2_per_um3": {"400 to 700 nm": 15, "700 to 1350 nm": 3.7}, "mean_interband_ε2_from_800_to_2500_nm": 46}, "structure": {"cell": {"a": 6.643, "c": 4.238}, "sites": [["Ti", "8h", 0.1948, 0.3969, 0], ["Mo", "2a", 0, 0, 0], ["N", "8h", 0.1027, 0.695, 0]], "relaxed_in": "r²SCAN", "starting_structure": "a calculated one from the Alexandria database"}, "ground_state": {"method": "r²SCAN", "program": "dft", "energy_above_hull_meV_per_atom": 98, "magnetic_order": "none"}, "notes_on_the_results": {"notes": ["The free electrons' plasma energy is 3.66 eV (4.1 across c and 2.5 along c). The plasmon is given for light polarised across c, where the crystal conducts best. That polarisation's ε₁ first rises through zero at 4.19 eV, but with an ε₂ of 5.4 that is too damped to count as a plasmon. The lowest zero that is sharp, or has little loss, is the plasmon at 13.42 eV.", "Up to 8 eV, the mean ε₂ of the transitions between bands has local peaks of 75 at 0.6 eV and 8.2 at 6.2 eV. For light polarised across c, the ε₂ of the transitions between bands is already over 1 at 0.3 eV, the lowest energy that is looked at, so no onset is given. A clear window, in which it stays under 1 just above the plasmon, is looked for only where the plasmon lies under 5 eV.", "At 633 nm, by axis, ε is −8.7 + 23i across c and 17 + 35i along c. Depending on the polarisation, it reflects 64% across c and 58% along c, a contrast of 6 points.", "Between 0.5 and 5 eV, a small sphere of it in water absorbs with its most prominent peak at 4.22 eV, where its cross-section for each volume is 60 μm² per μm³ and ε is −1.7 + 6.4i for the polarisation that absorbs most. The sphere's plasmon needs ε₁ near −3.5 and a small ε₂.", "From 0.36 eV to 2.37 eV, ε₁ is negative for one polarisation and positive for another, and that is the widest of several such stretches. But to count as hyperbolic it has to be larger in size than ε₂ in both, and no such range is 0.05 eV wide. Within that stretch it comes nearest at 1.60 eV, where ε is −12 + 27i across c and 20 + 22i along c."]}, "run_times": {"this_property": ["r²SCAN single point with independent-particle optics (9 atoms, 640 k-points, 57 empty bands): 22 min on 4 vCPUs (AMD EPYC)."]}}